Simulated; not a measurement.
{"series": "Scattering at the faces of Ir (fcc), with a thin quenched layer of Al2O3", "what_changes": "the face", "about": "These values are gathered from the members' own records, and the series may have further members that aren't given here. A pair of members is compared in the methods that have both. The methods disagree on it if two put it in opposite orders, each by more than any stated margin, and it's otherwise too close to tell if one is within that margin. Signs are counted likewise. A percentage is null where the mean size is within the margin. Agreement between methods doesn't show that they're right.", "quantities": [{"quantity": "drift_lost", "methods_and_checks": ["Plane-wave PAW DFT in the DFT code gave the probabilities with which the face reflects each Bloch state at the Fermi level of a half-infinite crystal into each other one. Boltzmann's equation then gave what that costs a current along the face, with the crystal's own band velocities and one mean free path for all states. Nothing is fitted. Structures were relaxed in r²SCAN (with rVV10 under a sheet), in cells about 1 nm wide, but for steps and ordered layers. A learned potential first relaxed any defects and roughness, and annealed or melted any cover that was laid at random, which may have ordered. All methods share those structures. Faces and their endings were chosen by their geometry, and not by their energies. drift_lost is 0 for a face that keeps every electron's velocity along it, and 1 for a diffuse one, and it passes 1 where electrons are turned back. One minus it is the specularity that gives a thick film the same resistivity under Fuchs' boundary condition on this crystal's own Fermi surface. That isn't the one that the free-electron formula would fit, nor the share that keeps its wavevector. The added resistivity times the thickness is for one such face on a film that is much thicker than the mean free path, and doesn't depend on that path. Both are means over the current's directions in the face, unless one is named. A point defect's cross-section is the rise in drift_lost over the flat bare face's, times the area for each defect. The atoms are frozen. Left out are roughness on scales beyond the cell, any conduction by surface states or by a covering layer itself, collisions while an electron lingers at the face, and a thin film's own quantised bands. This method missed its lab check. The main method differed from 14 measured rises in resistivity of thin single-crystal films, of 6 elemental metals, by a factor of 1.8 on average (all too low), with a guessed roughness or cover and the other face diffuse. In the one magnet it was over fourfold too low. It differed from 12 measured effects of covering or roughening a face by a factor of 2.0 on average, and on differences between one metal's covers did hardly better than predicting none. Nearly all of those measurements are from one laboratory. No compound has a firm check. Earlier calculations of scattering at faces missed too. For adsorbates in eight small cells, a cutoff of 570 eV, a thicker slab and a denser self-consistent mesh each moved drift_lost by at most 1.5%, four times the summed k-points by at most 3% (but one bare face's by 7%), and a deeper and finer relaxation by at most 6%. Cells 1.5 times as wide moved it by at most 3% for four rough faces and by +13% for an oxidised one, and raised four lone adsorbates' cross-sections by 0 to 23%. A smearing of 0.2 eV can itself change a face's reflections. Quantum wave packets, in tight-binding models fitted to DFT, were run on wide unrelaxed films 4 to 10 nm thick, with a lifetime of 15 fs. Their rise over the bulk's resistivity was the following multiple of this model's for the same finite film: 1.07 to 1.4 for rough Cu(111) and Cu(100), 1.4 to 1.6 for rough Rh(111), 1.6 to 2.4 for rough Mo(100), 0.8 to 0.9 for flat Cu(111), 1.2 to 1.3 for flat Rh(111), and 1.6 to 1.9 for flat Mo(100). On flat Cu(100) they gave a rise of 2 to 4%, where this model gives under 0.5%."], "members": [{"member": "Ir(111)", "note": "Its two samples' drift_lost differs by 0.08.", "r²SCAN": 0.788, "PBEsol": 0.792, "LAK": 0.794, "PBEsol+SOC": 0.79}, {"member": "Ir(100)", "r²SCAN": 0.664, "PBEsol": 0.659, "LAK": 0.667, "PBEsol+SOC": 0.675}, {"member": "Ir(110)", "r²SCAN": 0.717, "PBEsol": 0.717, "LAK": 0.74, "PBEsol+SOC": 0.679}], "agreement": {"margin": 0.02, "all methods": {"on_each_member's_sign": {"agree": 3, "disagree": 0}, "on_each_pair's_order": {"agree": 2, "disagree": 0, "too_close_to_tell": 1}}, "PBEsol against r²SCAN": {"on_each_member's_sign": {"agree": 3, "disagree": 0}, "on_each_pair's_order": {"agree": 3, "disagree": 0}, "mean_difference": -0.000333, "mean_absolute_difference_as_percent_of_the_mean_size": 0.4, "mean_absolute_difference_in_changes_between_members_as_percent_of_their_mean_size": 7.3}, "LAK against r²SCAN": {"on_each_member's_sign": {"agree": 3, "disagree": 0}, "on_each_pair's_order": {"agree": 3, "disagree": 0}, "mean_difference": 0.0107, "mean_absolute_difference_as_percent_of_the_mean_size": 1.5, "mean_absolute_difference_in_changes_between_members_as_percent_of_their_mean_size": 16.1}, "PBEsol+SOC against r²SCAN": {"on_each_member's_sign": {"agree": 3, "disagree": 0}, "on_each_pair's_order": {"agree": 2, "disagree": 0, "too_close_to_tell": 1}, "mean_difference": -0.00833, "mean_absolute_difference_as_percent_of_the_mean_size": 2.4, "mean_absolute_difference_in_changes_between_members_as_percent_of_their_mean_size": 39.5}}}, {"quantity": "one face's added resistivity times the film's thickness, in µΩ cm nm", "methods_and_checks": ["Plane-wave PAW DFT in the DFT code gave the probabilities with which the face reflects each Bloch state at the Fermi level of a half-infinite crystal into each other one. Boltzmann's equation then gave what that costs a current along the face, with the crystal's own band velocities and one mean free path for all states. Nothing is fitted. Structures were relaxed in r²SCAN (with rVV10 under a sheet), in cells about 1 nm wide, but for steps and ordered layers. A learned potential first relaxed any defects and roughness, and annealed or melted any cover that was laid at random, which may have ordered. All methods share those structures. Faces and their endings were chosen by their geometry, and not by their energies. drift_lost is 0 for a face that keeps every electron's velocity along it, and 1 for a diffuse one, and it passes 1 where electrons are turned back. One minus it is the specularity that gives a thick film the same resistivity under Fuchs' boundary condition on this crystal's own Fermi surface. That isn't the one that the free-electron formula would fit, nor the share that keeps its wavevector. The added resistivity times the thickness is for one such face on a film that is much thicker than the mean free path, and doesn't depend on that path. Both are means over the current's directions in the face, unless one is named. A point defect's cross-section is the rise in drift_lost over the flat bare face's, times the area for each defect. The atoms are frozen. Left out are roughness on scales beyond the cell, any conduction by surface states or by a covering layer itself, collisions while an electron lingers at the face, and a thin film's own quantised bands. This method missed its lab check. The main method differed from 14 measured rises in resistivity of thin single-crystal films, of 6 elemental metals, by a factor of 1.8 on average (all too low), with a guessed roughness or cover and the other face diffuse. In the one magnet it was over fourfold too low. It differed from 12 measured effects of covering or roughening a face by a factor of 2.0 on average, and on differences between one metal's covers did hardly better than predicting none. Nearly all of those measurements are from one laboratory. No compound has a firm check. Earlier calculations of scattering at faces missed too. For adsorbates in eight small cells, a cutoff of 570 eV, a thicker slab and a denser self-consistent mesh each moved drift_lost by at most 1.5%, four times the summed k-points by at most 3% (but one bare face's by 7%), and a deeper and finer relaxation by at most 6%. Cells 1.5 times as wide moved it by at most 3% for four rough faces and by +13% for an oxidised one, and raised four lone adsorbates' cross-sections by 0 to 23%. A smearing of 0.2 eV can itself change a face's reflections. Quantum wave packets, in tight-binding models fitted to DFT, were run on wide unrelaxed films 4 to 10 nm thick, with a lifetime of 15 fs. Their rise over the bulk's resistivity was the following multiple of this model's for the same finite film: 1.07 to 1.4 for rough Cu(111) and Cu(100), 1.4 to 1.6 for rough Rh(111), 1.6 to 2.4 for rough Mo(100), 0.8 to 0.9 for flat Cu(111), 1.2 to 1.3 for flat Rh(111), and 1.6 to 1.9 for flat Mo(100). On flat Cu(100) they gave a rise of 2 to 4%, where this model gives under 0.5%."], "members": [{"member": "Ir(111)", "note": "Its two samples' drift_lost differs by 0.08.", "r²SCAN": 4.62, "PBEsol": 4.65, "LAK": 4.7, "PBEsol+SOC": 4.92}, {"member": "Ir(100)", "r²SCAN": 4.92, "PBEsol": 4.84, "LAK": 5.01, "PBEsol+SOC": 5.19}, {"member": "Ir(110)", "r²SCAN": 5.01, "PBEsol": 4.98, "LAK": 5.24, "PBEsol+SOC": 4.99}], "agreement": {"margin": 0.3, "all methods": {"on_each_member's_sign": {"agree": 3, "disagree": 0}, "on_each_pair's_order": {"agree": 0, "disagree": 0, "too_close_to_tell": 3}}, "PBEsol against r²SCAN": {"on_each_member's_sign": {"agree": 3, "disagree": 0}, "on_each_pair's_order": {"agree": 1, "disagree": 0, "too_close_to_tell": 2}, "mean_difference": -0.0267, "mean_absolute_difference_as_percent_of_the_mean_size": 1.0, "mean_absolute_difference_in_changes_between_members_as_percent_of_their_mean_size": null}, "LAK against r²SCAN": {"on_each_member's_sign": {"agree": 3, "disagree": 0}, "on_each_pair's_order": {"agree": 1, "disagree": 0, "too_close_to_tell": 2}, "mean_difference": 0.133, "mean_absolute_difference_as_percent_of_the_mean_size": 2.7, "mean_absolute_difference_in_changes_between_members_as_percent_of_their_mean_size": null}, "PBEsol+SOC against r²SCAN": {"on_each_member's_sign": {"agree": 3, "disagree": 0}, "on_each_pair's_order": {"agree": 0, "disagree": 0, "too_close_to_tell": 3}, "mean_difference": 0.183, "mean_absolute_difference_as_percent_of_the_mean_size": 4.1, "mean_absolute_difference_in_changes_between_members_as_percent_of_their_mean_size": null}}}]}